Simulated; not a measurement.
{"formula": "Ba5Au", "space_group": "Cm", "property": "relaxed structure and formation energy", "method": {"name": "r²SCAN", "program": "dft", "known_error": "On alloys and other crystals with few anions or none in our tests, it missed measured formation enthalpies by 0.05 eV per atom and volumes by 1.5% on average. Its competing phases and elements may have used any of our builds. Put on one zero, their energies agreed within 0.13 meV per atom in nine of ten, but about one magnetic run in fifty ended in another state."}, "notes": ["A learned potential took the relaxation's first steps, and DFT finished it. No distortion of lower symmetry was looked for, except any that an order of spins or orbitals brings, so the crystal may be unstable against one.", "The values with spin–orbit coupling rest on a further run, with no atom moved and the spins started along c. All the others leave it out.", "The hull is built from a list of measured and predicted phases of these elements, in the same method. Most of those were relaxed by a learned potential and then loosely by DFT, which in a few left the potential's cell as it was.", "In our tests the cohesive energies of 22 transition metals missed by 0.4 eV per atom on average, and a compound carries its elements' errors in proportion.", "The states at the Fermi level are averaged over about 0.1 eV.", "A label such as Ba1 counts that element's sites, in the structure's order.", "The formation energy is relative to bcc Ba and fcc Au.", "Our list of phases has no other structure of this formula, so none was compared.", "r²SCAN can give a metal moments that are too large, or that the real one lacks, and can choose the wrong order."], "caution": "Some of these results are doubtful; see the notes after them.", "values": {"formation_energy_eV_per_atom": -0.262, "energy_above_hull_meV_per_atom": 29, "cohesive_energy_eV_per_atom": 2.53, "band_gap_eV": 0.0, "states_at_fermi_level_per_eV_per_atom": 0.51, "unenhanced_sommerfeld_coefficient_mJ_per_K2_per_mol_of_atoms": 1.2, "density_g_per_cm3": 4.24, "volume_Å3_per_atom": 57.62, "magnetic_order": "ferromagnetic", "kind_of_order_is_decided_in_this_method": true, "net_moment_μB_per_formula_unit": 0.86, "formation_energy_with_spin_orbit_eV_per_atom": -0.259, "band_gap_with_spin_orbit_eV": 0.0, "states_at_fermi_level_with_spin_orbit_per_eV_per_atom": 0.58, "dimensions_of_bonding": 3, "is_polar": true, "nearest_neighbours_Å": {"Ba–Au": 3.29, "Ba–Ba": 4.27}, "neighbours": {"Ba1": "11 Ba at 4.27 to 4.79 Å", "Ba2": "2 Au at 3.31 Å (81° apart) and 11 Ba at 4.27 to 4.85 Å", "Ba3": "2 Au at 3.32 Å (80° apart) and 11 Ba at 4.27 to 4.87 Å", "Ba4": "2 Au at 3.29 Å (81° apart) and 11 Ba at 4.27 to 4.74 Å", "Ba5": "12 Ba at 4.27 to 4.87 Å and 1 Au at 4.73 Å", "Au": "6 Ba (2 at 3.29, 2 at 3.31 and 2 at 3.32 Å) [trigonal prism]"}, "energy_above_that_mixture_meV_per_atom": 29}, "structure": {"cell": {"a": 15.014, "b": 4.275, "c": 11.261, "beta": 106.94}, "sites": [["Ba", "2a", 0, 0, 0], ["Ba", "2a", 0.095, 0, 0.4112], ["Ba", "2a", 0.3005, 0, 0.2062], ["Ba", "2a", 0.3942, 0, 0.6087], ["Ba", "2a", 0.7003, 0, 0.8001], ["Au", "2a", 0.7632, 0, 0.4122]], "relaxed_in": "r²SCAN", "before_relaxation": {"source": "a calculated one from the Alexandria database", "space_group": "Cm", "cell": {"a": 14.968, "b": 4.431, "c": 10.24, "beta": 102.07}, "sites": [["Ba", "2a", 0, 0, 0], ["Ba", "2a", 0.0808, 0, 0.4196], ["Ba", "2a", 0.2961, 0, 0.2155], ["Ba", "2a", 0.3949, 0, 0.6254], ["Ba", "2a", 0.7006, 0, 0.7952], ["Au", "2a", 0.7501, 0, 0.4594]]}}, "notes_on_the_results": {"notes": ["The crystal's relaxation moved far from the starting structure."]}, "run_times": {"relaxation_and_ground_state": ["The learned potential PET-MAD, first guess at the structure, which DFT may not use (6 atoms): 9 s on 4 vCPUs (AMD EPYC).", "r²SCAN single point, 7 runs (6 atoms): from 19 s (120 k-points, light settings) to 92 s (120 k-points, spin-polarised, light settings) on 4 vCPUs (AMD EPYC), summing to 7.9 min.", "r²SCAN single point, 4 runs (12 atoms, spin-polarised, light settings): from 81 s (60 k-points) to 3.4 min (64 k-points) on 16 vCPUs (AMD EPYC), summing to 8.2 min.", "r²SCAN relaxation, 6 runs (6 atoms): from 11 s (120 k-points, 2 steps) to 4.9 min (120 k-points, spin-polarised, 16 steps) on 16 vCPUs (AMD EPYC), summing to 8.0 min.", "r²SCAN single point with band energies (6 atoms, 288 k-points, bands at 218 k-points, spin-polarised): 88 s on 16 vCPUs (AMD EPYC).", "r²SCAN single point with density of states (6 atoms, 60 k-points, 480-point k-mesh for the density of states, spin-polarised): 4.4 min on 16 vCPUs (AMD EPYC).", "r²SCAN+SOC single point with density of states (6 atoms, 60 k-points, 480-point k-mesh for the density of states): 2.4 min on 16 vCPUs (AMD EPYC).", "Together these used 7.1 vCPU-hours."]}}